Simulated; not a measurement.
{"formula": "HgCrIO6", "space_group": "P312", "property": "altermagnetism and spin splitting", "method": {"name": "r²SCAN", "program": "dft", "known_error": "Its classing of a given order agreed with a second analysis for all 137 antiferromagnets in our tests, so it is as sure as the calculated order and structure."}, "notes": ["These values belong to the calculated collinear order, which may well not be the real one, and another order would have others.", "The values leave out spin–orbit coupling.", "The remaining notes are on the crystal's structure and ground state.", "r²SCAN can choose the wrong magnetic order, or give one to a crystal that really has none."], "caution": "The crystal's structure or ground state is in some doubt; see the notes after the results.", "values": {"is_altermagnet": false, "largest_spin_moment_within_a_sphere_μB": 2.33}, "structure": {"cell": {"a": 5.136, "c": 4.945}, "sites": [["Hg", "1a", 0, 0, 0], ["Cr", "1d", "1/3", "2/3", 0.5], ["I", "1f", "2/3", "1/3", 0.5], ["O", "6l", 0.3771, 0.0106, 0.7132]], "relaxed_in": "r²SCAN", "starting_structure": "a calculated one from the Alexandria database"}, "ground_state": {"method": "r²SCAN", "program": "dft", "energy_above_hull_meV_per_atom": 46, "magnetic_order": "antiferromagnetic"}, "notes_on_the_results": {"notes": ["In the calculated order, spins are opposed in all of the Cr–Cr pairs at 4.94 Å and in 2/3 at 5.14 Å. The real crystal's pattern can be another.", "It isn't an altermagnet, since a translation takes one spin's atoms to the other's, which makes the two spins' bands the same at every k-point. None of the orders that were searched is one.", "The remaining notes are on the crystal's structure and ground state.", "A non-collinear magnetic order, of which none was calculated, is likely to be lower.", "Without a U, the gap in r²SCAN of a compound with moments on an open d shell can be several times too narrow."]}}